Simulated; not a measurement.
{"formula": "Sr2AcPaAs4", "space_group": "P2/m", "property": "electric field gradients and quadrupole couplings", "method": {"name": "r²SCAN+rVV10", "program": "dft", "known_error": "In our tests on 74 crystals, 83 quadrupole couplings of various elements lay typically 10% from the measured ones, and within 25% four times in five, though small ones can be far off."}, "notes": ["The gradients are for atoms at rest. Vzz is the tensor's principal value of largest size. A coupling is the size of eQVzz/h, for the isotope's tabulated quadrupole moment Q (Stone, IAEA, INDC(NDS)-0833, 2021). A site's number counts its element's sites in the structure's order.", "Spin–orbit coupling is left out, which can move the gradients at and beside Pa. In our tests it moved some heavy elements' by next to nothing, and Bi's in Bi₂Se₃ by over half.", "We haven't compared a gradient at Ac with measurement, so the known error doesn't cover it.", "The remaining notes are on the crystal's structure and ground state.", "Few compounds of Pa have been made, so a missing competing phase is likelier than usual."], "caution": "Some of these results are doubtful; see the notes after them.", "structure": {"cell": {"a": 7.579, "b": 4.381, "c": 7.606, "beta": 109.33}, "sites": [["Sr", "1a", 0, 0, 0], ["Sr", "1f", 0, 0.5, 0.5], ["Ac", "1e", 0.5, 0.5, 0], ["Pa", "1g", 0.5, 0, 0.5], ["As", "2m", 0.2701, 0, 0.7301], ["As", "2n", 0.2785, 0.5, 0.2797]], "relaxed_in": "r²SCAN+rVV10", "starting_structure": "a calculated one from the Alexandria database"}, "values": {"sites": {"Sr1": {"Vzz_1e21_V_per_m2": -1.25, "asymmetry": 0.81, "isotope": "87Sr", "quadrupole_coupling_size_MHz": 9.23, "highest_NQR_line_MHz": 1.45}, "Sr2": {"Vzz_1e21_V_per_m2": -1.92, "asymmetry": 0.88, "isotope": "87Sr", "quadrupole_coupling_size_MHz": 14.2, "highest_NQR_line_MHz": 2.2}, "Ac": {"Vzz_1e21_V_per_m2": 11.3, "asymmetry": 0.78}, "Pa": {"Vzz_1e21_V_per_m2": null}, "As1": {"Vzz_1e21_V_per_m2": -1.68, "asymmetry": 0.91, "Vzz_axis": "along b", "isotope": "75As", "quadrupole_coupling_size_MHz": 12.6, "highest_NQR_line_MHz": 7.11}, "As2": {"Vzz_1e21_V_per_m2": -2.83, "asymmetry": 0.68, "Vzz_axis": "along its bonds to Ac and Sr", "isotope": "75As", "quadrupole_coupling_size_MHz": 21.3, "highest_NQR_line_MHz": 11.4}}}, "ground_state": {"method": "r²SCAN+rVV10", "program": "dft", "energy_above_hull_meV_per_atom": 40, "magnetic_order": "none"}, "notes_on_the_results": {"notes": ["In 10²¹ V/m², Vzz comes out as +14.3 (asymmetry 0.86) at Pa. That isn't given as a value, since the f shell may be partly filled, and this calculation can't be relied on for which of its orbitals are filled.", "By Löwdin's projections, As1's p orbital along the axis of Vzz holds 1.30 electrons, and the two across it 1.27 each on average; As2's p orbital along the axis of Vzz holds 1.30 electrons, and the two across it 1.26 each on average. These counts move charge from anions to cations, so they compare only between sites with like neighbours, and to about 0.03 electron. In our tests an imbalance of under 0.2 electron followed the gradient poorly.", "Where the asymmetry is near 1, Vzz's sign and axis say little.", "The remaining notes are on the crystal's structure and ground state.", "At its size, the gap in r²SCAN+rVV10 is typically 20 to 40% too narrow, by our tests, and can be under half the real one."]}, "run_times": {"this_property": ["r²SCAN+rVV10 single point with electric field gradients (8 atoms, 144 k-points): 43 s on 4 vCPUs (Intel Xeon).", "r²SCAN+rVV10 single point (8 atoms, 144 k-points): 87 s on 4 vCPUs (Intel Xeon).", "Together these used 8.7 vCPU-minutes."]}}